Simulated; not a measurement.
{"series": "Ions by the loss of X from CFCl2X, in the gas", "what_changes": "the ligand X", "about": "These values are gathered from the members' own records, and the series may have further members that aren't given here. A pair of members is compared in the methods that have both. The methods disagree on it if two put it in opposite orders, each by more than any stated margin, and it's otherwise too close to tell if one is within that margin. Signs are counted likewise. A percentage is null where the mean size is within the margin. Agreement between methods doesn't show that they're right.", "quantities": [{"quantity": "the threshold at 0 K of dissociative attachment, with the electron on what is lost, in eV", "methods_and_checks": ["A threshold is the least energy that an electron has to bring for the parts at rest, with no barrier or resonance calculated, and a negative one means that the step gives out energy. Single points in PySCF, in a triple-zeta basis with diffuse functions (quadruple zeta for CCSD(T)), on ωB97X-D3(BJ) structures, with a shared spin–orbit shift and, unless the value is vertical, zero-point energy. A member may never have been made. Each ion has the lowest form that any start reached. Other isomers weren't searched for, and may lie lower. Thresholds of attachment aren't checked against measurements."], "members": [{"member": "e⁻ + CHFCl2 → CFCl2 + H⁻ (X = H)", "ωB97M-V": 3.37, "PBE0-D3(BJ)": 3.34, "r²SCAN-D4": 3.19, "B2GP-PLYP-D3(BJ)": 3.52, "CCSD(T)": 3.43}, {"member": "e⁻ + CFCl2Br → CFCl2 + Br⁻ (X = Br)", "ωB97M-V": -0.75, "PBE0-D3(BJ)": -0.84, "r²SCAN-D4": -0.94, "B2GP-PLYP-D3(BJ)": -0.8, "CCSD(T)": -0.75}, {"member": "e⁻ + CFCl2I → CFCl2 + I⁻ (X = I)", "ωB97M-V": -1.11, "PBE0-D3(BJ)": -1.19, "r²SCAN-D4": -1.31, "B2GP-PLYP-D3(BJ)": -1.1, "CCSD(T)": -1.08}], "agreement": {"margin": 0.05, "all methods": {"on_each_member's_sign": {"agree": 3, "disagree": 0}, "on_each_pair's_order": {"agree": 3, "disagree": 0}}, "PBE0-D3(BJ) against ωB97M-V": {"on_each_member's_sign": {"agree": 3, "disagree": 0}, "on_each_pair's_order": {"agree": 3, "disagree": 0}, "mean_difference": -0.0667, "mean_absolute_difference_as_percent_of_the_mean_size": 3.8, "mean_absolute_difference_in_changes_between_members_as_percent_of_their_mean_size": 1.3}, "r²SCAN-D4 against ωB97M-V": {"on_each_member's_sign": {"agree": 3, "disagree": 0}, "on_each_pair's_order": {"agree": 3, "disagree": 0}, "mean_difference": -0.19, "mean_absolute_difference_as_percent_of_the_mean_size": 10.9, "mean_absolute_difference_in_changes_between_members_as_percent_of_their_mean_size": 0.4}, "B2GP-PLYP-D3(BJ) against ωB97M-V": {"on_each_member's_sign": {"agree": 3, "disagree": 0}, "on_each_pair's_order": {"agree": 3, "disagree": 0}, "mean_difference": 0.0367, "mean_absolute_difference_as_percent_of_the_mean_size": 4.0, "mean_absolute_difference_in_changes_between_members_as_percent_of_their_mean_size": 4.5}, "CCSD(T) against ωB97M-V": {"on_each_member's_sign": {"agree": 3, "disagree": 0}, "on_each_pair's_order": {"agree": 3, "disagree": 0}, "mean_difference": 0.03, "mean_absolute_difference_as_percent_of_the_mean_size": 1.7, "mean_absolute_difference_in_changes_between_members_as_percent_of_their_mean_size": 1.3}}}, {"quantity": "the threshold at 0 K of dissociative ionisation, in eV", "methods_and_checks": ["A threshold is the least energy that an electron has to bring for the parts at rest, with no barrier or resonance calculated, and a negative one means that the step gives out energy. Single points in PySCF, in a triple-zeta basis with diffuse functions (quadruple zeta for CCSD(T)), on ωB97X-D3(BJ) structures, with a shared spin–orbit shift and, unless the value is vertical, zero-point energy. A member may never have been made. Each ion has the lowest form that any start reached. Other isomers weren't searched for, and may lie lower. The check that follows covers only the members that are marked as within it. On 16 measured thresholds of dissociative ionisation (of halomethanes, three hydrides and three carbonyls), ωB97M-V is off by a mean of 0.25 eV (2.1%), which passes the limit of 3% that was set beforehand, as do its trends."], "members": [{"member": "e⁻ + CHFCl2 → CFCl2⁺ + H + 2 e⁻ (X = H)", "note": "It's within the check.", "ωB97M-V": 12.22, "PBE0-D3(BJ)": 12.16, "r²SCAN-D4": 12.09, "B2GP-PLYP-D3(BJ)": 12.21, "CCSD(T)": 12.35}, {"member": "e⁻ + CFCl2Br → CFCl2⁺ + Br + 2 e⁻ (X = Br)", "note": "It's within the check.", "ωB97M-V": 10.58, "PBE0-D3(BJ)": 10.65, "r²SCAN-D4": 10.61, "B2GP-PLYP-D3(BJ)": 10.61, "CCSD(T)": 10.72}, {"member": "e⁻ + CFCl2I → CFCl2⁺ + I + 2 e⁻ (X = I)", "note": "It's within the check.", "ωB97M-V": 9.91, "PBE0-D3(BJ)": 10.0, "r²SCAN-D4": 9.92, "B2GP-PLYP-D3(BJ)": 9.99, "CCSD(T)": 10.06}], "agreement": {"margin": 0.05, "all methods": {"on_each_member's_sign": {"agree": 3, "disagree": 0}, "on_each_pair's_order": {"agree": 3, "disagree": 0}}, "PBE0-D3(BJ) against ωB97M-V": {"on_each_member's_sign": {"agree": 3, "disagree": 0}, "on_each_pair's_order": {"agree": 3, "disagree": 0}, "mean_difference": 0.0333, "mean_absolute_difference_as_percent_of_the_mean_size": 0.7, "mean_absolute_difference_in_changes_between_members_as_percent_of_their_mean_size": 6.5}, "r²SCAN-D4 against ωB97M-V": {"on_each_member's_sign": {"agree": 3, "disagree": 0}, "on_each_pair's_order": {"agree": 3, "disagree": 0}, "mean_difference": -0.03, "mean_absolute_difference_as_percent_of_the_mean_size": 0.5, "mean_absolute_difference_in_changes_between_members_as_percent_of_their_mean_size": 6.9}, "B2GP-PLYP-D3(BJ) against ωB97M-V": {"on_each_member's_sign": {"agree": 3, "disagree": 0}, "on_each_pair's_order": {"agree": 3, "disagree": 0}, "mean_difference": 0.0333, "mean_absolute_difference_as_percent_of_the_mean_size": 0.4, "mean_absolute_difference_in_changes_between_members_as_percent_of_their_mean_size": 3.9}, "CCSD(T) against ωB97M-V": {"on_each_member's_sign": {"agree": 3, "disagree": 0}, "on_each_pair's_order": {"agree": 3, "disagree": 0}, "mean_difference": 0.14, "mean_absolute_difference_as_percent_of_the_mean_size": 1.3, "mean_absolute_difference_in_changes_between_members_as_percent_of_their_mean_size": 0.9}}}, {"quantity": "the threshold at 0 K of dissociative attachment, with the electron on what remains, in eV", "methods_and_checks": ["A threshold is the least energy that an electron has to bring for the parts at rest, with no barrier or resonance calculated, and a negative one means that the step gives out energy. Single points in PySCF, in a triple-zeta basis with diffuse functions (quadruple zeta for CCSD(T)), on ωB97X-D3(BJ) structures, with a shared spin–orbit shift and, unless the value is vertical, zero-point energy. A member may never have been made. Each ion has the lowest form that any start reached. Other isomers weren't searched for, and may lie lower. Thresholds of attachment aren't checked against measurements."], "members": [{"member": "e⁻ + CHFCl2 → CFCl2⁻ + H (X = H)", "ωB97M-V": 2.06, "PBE0-D3(BJ)": 2.09, "r²SCAN-D4": 1.94, "B2GP-PLYP-D3(BJ)": 2.07, "CCSD(T)": 2.06}, {"member": "e⁻ + CFCl2Br → CFCl2⁻ + Br (X = Br)", "ωB97M-V": 0.42, "PBE0-D3(BJ)": 0.59, "r²SCAN-D4": 0.46, "B2GP-PLYP-D3(BJ)": 0.48, "CCSD(T)": 0.43}, {"member": "e⁻ + CFCl2I → CFCl2⁻ + I (X = I)", "ωB97M-V": -0.25, "PBE0-D3(BJ)": -0.06, "r²SCAN-D4": -0.23, "B2GP-PLYP-D3(BJ)": -0.15, "CCSD(T)": -0.23}], "agreement": {"margin": 0.05, "all methods": {"on_each_member's_sign": {"agree": 3, "disagree": 0}, "on_each_pair's_order": {"agree": 3, "disagree": 0}}, "PBE0-D3(BJ) against ωB97M-V": {"on_each_member's_sign": {"agree": 3, "disagree": 0}, "on_each_pair's_order": {"agree": 3, "disagree": 0}, "mean_difference": 0.13, "mean_absolute_difference_as_percent_of_the_mean_size": 14.3, "mean_absolute_difference_in_changes_between_members_as_percent_of_their_mean_size": 6.9}, "r²SCAN-D4 against ωB97M-V": {"on_each_member's_sign": {"agree": 3, "disagree": 0}, "on_each_pair's_order": {"agree": 3, "disagree": 0}, "mean_difference": -0.02, "mean_absolute_difference_as_percent_of_the_mean_size": 6.6, "mean_absolute_difference_in_changes_between_members_as_percent_of_their_mean_size": 6.9}, "B2GP-PLYP-D3(BJ) against ωB97M-V": {"on_each_member's_sign": {"agree": 3, "disagree": 0}, "on_each_pair's_order": {"agree": 3, "disagree": 0}, "mean_difference": 0.0567, "mean_absolute_difference_as_percent_of_the_mean_size": 6.2, "mean_absolute_difference_in_changes_between_members_as_percent_of_their_mean_size": 3.9}, "CCSD(T) against ωB97M-V": {"on_each_member's_sign": {"agree": 3, "disagree": 0}, "on_each_pair's_order": {"agree": 3, "disagree": 0}, "mean_difference": 0.01, "mean_absolute_difference_as_percent_of_the_mean_size": 1.1, "mean_absolute_difference_in_changes_between_members_as_percent_of_their_mean_size": 0.9}}}]}